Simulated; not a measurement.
{"formula": "Y5BiSb4", "space_group": "R-3m", "property": "relaxed structure and formation energy", "method": {"name": "r²SCAN+rVV10", "program": "dft"}, "notes": ["A learned potential took the relaxation's first steps, and DFT finished it. No distortion of lower symmetry was looked for, except any that an order of spins or orbitals brings, so the crystal may be unstable against one.", "The values with spin–orbit coupling rest on a further run, with no atom moved. All the others leave it out.", "The hull is built from a list of measured and predicted phases of these elements, in the same method. Most of those were relaxed by a learned potential and then loosely by DFT, which in a few left the potential's cell as it was.", "In our tests the cohesive energies of 22 transition metals missed by 0.4 eV per atom on average, and a compound carries its elements' errors in proportion.", "Without spin–orbit coupling, which lowers free atoms of Tl, Pb, Bi and Po, the cohesive energy is too high.", "The states at the Fermi level are averaged over about 0.1 eV.", "A label such as Y1 counts that element's sites, in the structure's order.", "The formation energy is relative to hcp Y (ferromagnetic in r²SCAN+rVV10, unlike the real metal; the moments lower that metal by about 40 meV per Y atom), rhombohedral Bi and rhombohedral Sb.", "Our list of phases has no other structure of this formula, so none was compared."], "structure": {"cell": {"a": 4.387, "c": 53.75}, "sites": [["Y", "3a", 0, 0, 0], ["Y", "6c", 0, 0, 0.2011], ["Y", "6c", 0, 0, 0.3994], ["Bi", "3b", 0, 0, 0.5], ["Sb", "6c", 0, 0, 0.0994], ["Sb", "6c", 0, 0, 0.3002]], "relaxed_in": "r²SCAN+rVV10", "before_relaxation": {"source": "a guess, made by putting other elements into another crystal's structure, and relaxing or resizing it with learned potentials", "space_group": "R-3m", "cell": {"a": 4.406, "c": 53.97}, "sites": [["Y", "3a", 0, 0, 0], ["Y", "6c", 0, 0, 0.2013], ["Y", "6c", 0, 0, 0.3993], ["Bi", "3b", 0, 0, 0.5], ["Sb", "6c", 0, 0, 0.0992], ["Sb", "6c", 0, 0, 0.3004]]}}, "values": {"formation_energy_eV_per_atom": -1.352, "energy_above_hull_meV_per_atom": 0, "cohesive_energy_eV_per_atom": 4.9, "band_gap_eV": 0.0, "states_at_fermi_level_per_eV_per_atom": 0.12, "unenhanced_sommerfeld_coefficient_mJ_per_K2_per_mol_of_atoms": 0.29, "density_g_per_cm3": 6.34, "volume_Å3_per_atom": 29.86, "magnetic_order": "none", "formation_energy_with_spin_orbit_eV_per_atom": -1.352, "band_gap_with_spin_orbit_eV": 0.0, "states_at_fermi_level_with_spin_orbit_per_eV_per_atom": 0.14, "dimensions_of_bonding": 3, "is_polar": false, "nearest_neighbours_Å": {"Y–Sb": 3.09, "Y–Bi": 3.14}, "neighbours": {"Y1": "6 Sb at 3.10 Å [octahedron]", "Y2": "3 Sb at 3.09 Å and 3 Bi at 3.14 Å", "Y3": "6 Sb (3 at 3.09 and 3 at 3.10 Å) [octahedron]", "Bi": "6 Y at 3.14 Å [octahedron]", "Sb1": "6 Y (3 at 3.09 and 3 at 3.10 Å) [octahedron]", "Sb2": "6 Y (3 at 3.09 and 3 at 3.10 Å) [octahedron]"}, "lowest_mixture_of_other_formulas": [{"formula": "YSb", "space_group": "Fm-3m", "share_of_atoms": 0.8, "formation_energy_eV_per_atom": -1.405, "structure_is_from": "the Materials Project"}, {"formula": "YBi", "space_group": "Fm-3m", "share_of_atoms": 0.2, "formation_energy_eV_per_atom": -1.141, "structure_is_from": "the Materials Project"}], "energy_above_that_mixture_meV_per_atom": 0}, "notes_on_the_results": {"notes": ["The relaxed crystal is itself among the listed phases, one built by analogy with a form of Ce₅BiSb₄.", "No lower state came from starting with parallel spins.", "Its electrons could fill whole bands, but these overlap the next by at least 0.94 eV."], "on_the_method": {"known_error": "On compounds with a large volume per atom in our tests, it missed measured formation enthalpies by 0.06 eV per atom and volumes by 1.7% on average. Its competing phases and elements may have used any of our builds. Put on one zero, their energies agreed within 0.13 meV per atom in nine of ten, but about one magnetic run in fifty ended in another state."}}, "run_times": {"relaxation_and_ground_state": ["The learned potential PET-MAD, first guess at the structure, which DFT may not use (10 atoms): 12 s on 4 vCPUs (Intel Xeon).", "r²SCAN+rVV10 single point, 4 runs (10 atoms): from 6 s (128 k-points, light settings) to 14 s (128 k-points, spin-polarised, light settings) on 4 vCPUs (AMD EPYC), summing to 44 s.", "r²SCAN+rVV10 single point (10 atoms, 361 k-points): 11 s on 16 vCPUs (AMD EPYC).", "r²SCAN+rVV10 relaxation (10 atoms, 169 k-points, 4 steps): 8 s on 16 vCPUs (AMD EPYC).", "r²SCAN+rVV10 single point with band energies (10 atoms, 196 k-points, bands at 88 k-points): 9 s on 16 vCPUs (AMD EPYC).", "r²SCAN+rVV10 single point with density of states (10 atoms, 100 k-points, 800-point k-mesh for the density of states): 11 s on 16 vCPUs (AMD EPYC).", "r²SCAN+rVV10+SOC single point with density of states (10 atoms, 100 k-points, 800-point k-mesh for the density of states): 26 s on 16 vCPUs (AMD EPYC).", "Together these used 21 vCPU-minutes."]}}